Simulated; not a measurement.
{"property": "core-level binding energies and their shifts (XPS)", "surface": "bare Mo(110)", "species": "SF6 (sulfur hexafluoride), after a reaction on the surface. It is split into S (bonded to the surface's Mo) and 6 × F (bonded to the surface's Mo). Within the adsorbate 6 S–F bonds opened.", "series": ["Core levels of the products of the adsorption of fluorinating gases on bare Mo(110), changing the gas", "Core levels of the products of the adsorption of compounds of S on bare Mo(110), changing the ligands", "Core levels of the products of the adsorption of the compounds MF6 on bare Mo(110), changing the central atom M", "Core levels of the products of the adsorption of SF6 on the close-packed faces of bare metals, changing the metal", "Core levels of the products of the adsorption of SF6 on the metals, nitrides and oxides that meet in selective deposition, changing the surface"], "slab": "The slab was cut from the bulk crystal, with 4 atomic layers. The lowest 2 are held at the bulk's places. Here its cell has 64 Mo, S and 6 F in all, on 1.12 nm², which makes 0.89 of the added species per nm².", "definition": "A binding energy is the energy that takes one electron out of that atom's core shell, with the other electrons relaxed and the nuclei held, as in the main line of an X-ray photoelectron spectrum (XPS). It counts from the Fermi level. For a shift from a gas, the clean face's work function is added. A shift is this line less the other, so that a positive one is a higher binding energy. Its initial-state part is the change in the depth of the shell's Kohn–Sham level without a hole, and its final-state part is the rest, which is negative where the hole is better screened. Satellites, multiplets and vibrations are left out.", "method": "Plane-wave PAW DFT in VASP 6.6.1, in r²SCAN, RPBE and PBEsol, all on that one structure, with a cutoff of 450 eV, real-space projectors, Gaussian smearing of 0.15 eV, a Γ-centred 3×3 mesh, and the Coulomb kernel cut off across the vacuum. The PAW files are Mo_sv, S_GW and F. Each energy is the difference of two self-consistent total energies, with and without the hole (ΔSCF). The hole is spherical and has no spin, and the rest of the core is frozen. The runs have no spin. The electron goes to the Fermi level. Our own classical correction, for a charge and its mirror image with the calculated dipole, takes out the repulsion of the hole's periodic images. Charges are Bader's, from critic2, and count the hole's own. They're only a rough guide to a shift, since a hole makes its atom's basin swell, and the border between two atoms of one element moves easily. So a species' gain of Bader electrons overstates what the hole draws from the slab, most of all where its atom is bonded to the surface. A bond here is a distance within about 0.4 Å of the sum of two covalent radii.", "scale": "The calculation gives only differences, so each functional is made to match one measured line of each element, which no shift depends on: S 2p3/2 at 170.2 eV in H2S gas (as given by Jolly, 1980); F 1s at 694.31 eV in HF gas (as given by Beach, 1985); Mo 3d5/2 at 227.9 eV from the Fermi level in molybdenum (as given by the X-Ray Data Booklet).", "known_errors": "Our lab check was on faces of metals, clean and with atoms or small molecules. r²SCAN missed 19 measured shifts of the substrate's own top atoms by 0.07 eV on average, or 20% of their mean size (RPBE by 0.06 eV and PBEsol by 0.06 eV), and by 0.1 at most, and had the right sign in 15 of the 15 of 0.2 eV or more. It missed 34 binding energies by 0.20 eV on average, or 0.05% (RPBE by 0.26 eV and PBEsol by 0.27 eV), and by 0.7 at most. In a change of those from one species or surface to another it missed by 0.29 eV, or 23% of the changes' mean size. That met our own marks. It had no case like this one, with such a species on this sort of substrate, so these values' errors may be larger. On the molecules by which we chose the PAW files, r²SCAN's shifts differed on average from those of all-electron PySCF, whose whole core relaxes, by 0.29 eV for S (6%; 6 molecules; 0.05 eV in the final-state part alone), 0.03 eV for F (3%; 8 molecules; 0.01 eV in the final-state part alone) and 0.17 eV for Mo (3%; 4 molecules; 0.04 eV in the final-state part alone). In tests on Al, Cu or Ru, a line moved by 0.02 eV on average and 0.07 at most with the holes twice as far apart, at the same coverage (6 holes, in PBEsol); by 0.01 eV on average and 0.02 at most with a finer k-mesh (6 holes, in PBEsol); by 0.04 eV on average and 0.14 at most with a cutoff of 600 eV and exact projectors (6 holes, in r²SCAN). At the top of a tall species the holes' distance moved one by 0.11 eV. No thicker slab of a metal was tested. No shift of a surface species from a free molecule was checked against measurements, and such a one also has the error of the face's vacuum level. The lines are for this coverage, and include the field of the species in the other cells. In three PBEsol tests outside metals, a quarter of the coverage moved a line by 0.14 to 0.37 eV, or 14 to 27% of the species' change to the vacuum level. A line also depends on its structure: bonds 0.02 Å shorter moved one molecule's Hf 4f by 0.22 eV.", "substrate": {"about": "Its own lines are of a hole in a supercell of 64 atoms of the bulk crystal, at the slab's calculated lattice. The scales' crystals have lattices of their own, so even a pure metal's line can differ a little from the one that sets its scale.", "binding_energy_eV": {"Mo 3d5/2": {"r²SCAN": 227.9, "RPBE": 227.9, "PBEsol": 227.9}}, "clean_face's_work_function_eV": {"r²SCAN": 4.63, "RPBE": 4.45, "PBEsol": 4.74}, "work_function_with_the_species_in_r²SCAN_eV": 4.88}, "lines": [{"line": "S 2p3/2", "atom": "S1", "which_is": "S, bonded to 4 Mo of the surface", "atoms_like_it_with_itself": 1, "bond_lengths_ang": {"surface Mo": [2.38, 2.42, 2.67, 2.81]}, "height_over_the_clean_face's_outermost_heavy_atom_ang": 1.7, "binding_energy_eV": {"r²SCAN": 161.53, "RPBE": 161.63, "PBEsol": 161.74}, "shifts": [{"from": "free SF6's S bonded to 6 F", "eV": {"r²SCAN": -13.93, "RPBE": -13.48, "PBEsol": -13.09}, "initial-state_part_in_r²SCAN_eV": -9.67, "final-state_part_in_r²SCAN_eV": -4.26}], "in_r²SCAN": {"bader_charge_without_and_with_the_hole_e": [-0.85, -0.64], "species'_gain_of_bader_electrons_with_the_hole": 0.81, "correction_for_the_hole's_images_already_included_eV": 0.0}}, {"line": "F 1s", "atom": "F2", "which_is": "F, bonded to 3 Mo of the surface", "atoms_like_it_with_itself": 6, "bond_lengths_ang": {"surface Mo": [2.1, 2.29, 2.36]}, "height_over_the_clean_face's_outermost_heavy_atom_ang": 1.5, "binding_energy_eV": {"r²SCAN": 684.66, "RPBE": 684.6, "PBEsol": 684.73}, "shifts": [{"from": "free SF6's F bonded to S", "eV": {"r²SCAN": -5.58, "RPBE": -5.54, "PBEsol": -5.32}, "initial-state_part_in_r²SCAN_eV": -1.41, "final-state_part_in_r²SCAN_eV": -4.17}], "in_r²SCAN": {"bader_charge_without_and_with_the_hole_e": [-0.74, -0.07], "species'_gain_of_bader_electrons_with_the_hole": 0.38, "range_of_the_like_atoms'_initial-state_shifts_from_this_one_eV": [-0.04, 0.12], "correction_for_the_hole's_images_already_included_eV": 0.0}}, {"line": "Mo 3d5/2", "atom": "Mo3", "which_is": "surface Mo bonded to 10 Mo, and to 2 F of the species", "atoms_like_it_with_itself": 4, "bond_lengths_ang": {"Mo": "2.56 to 3.17", "species F": [2.1, 2.3]}, "height_over_the_clean_face's_outermost_heavy_atom_ang": 0.0, "binding_energy_eV": {"r²SCAN": 227.98, "RPBE": 227.96, "PBEsol": 227.97}, "shifts": [{"from": "the substrate's own line", "eV": {"r²SCAN": 0.09, "RPBE": 0.07, "PBEsol": 0.08}, "initial-state_part_in_r²SCAN_eV": 0.24, "final-state_part_in_r²SCAN_eV": -0.15}], "in_r²SCAN": {"bader_charge_without_and_with_the_hole_e": [0.37, -0.04], "range_of_the_like_atoms'_initial-state_shifts_from_this_one_eV": [-0.02, 0.05], "correction_for_the_hole's_images_already_included_eV": 0.0}}, {"line": "Mo 3d5/2", "atom": "Mo4", "which_is": "surface Mo bonded to 10 Mo, and to F and S of the species", "atoms_like_it_with_itself": 3, "bond_lengths_ang": {"Mo": "2.64 to 3.17", "species F": [2.16], "species S": [2.81]}, "height_over_the_clean_face's_outermost_heavy_atom_ang": 0.0, "binding_energy_eV": {"r²SCAN": 227.92, "RPBE": 227.91, "PBEsol": 227.92}, "shifts": [{"from": "the substrate's own line", "eV": {"r²SCAN": 0.03, "RPBE": 0.02, "PBEsol": 0.03}, "initial-state_part_in_r²SCAN_eV": 0.17, "final-state_part_in_r²SCAN_eV": -0.14}], "in_r²SCAN": {"bader_charge_without_and_with_the_hole_e": [0.39, -0.05], "range_of_the_like_atoms'_initial-state_shifts_from_this_one_eV": [-0.04, 0.1], "correction_for_the_hole's_images_already_included_eV": 0.0}}, {"line": "Mo 3d5/2", "atom": "Mo5", "which_is": "surface Mo bonded to 10 Mo, and to F of the species", "atoms_like_it_with_itself": 7, "bond_lengths_ang": {"Mo": "2.51 to 3.22", "species F": [2.11]}, "height_over_the_clean_face's_outermost_heavy_atom_ang": 0.0, "binding_energy_eV": {"r²SCAN": 227.86, "RPBE": 227.85, "PBEsol": 227.85}, "shifts": [{"from": "the substrate's own line", "eV": {"r²SCAN": -0.04, "RPBE": -0.05, "PBEsol": -0.04}, "initial-state_part_in_r²SCAN_eV": 0.0, "final-state_part_in_r²SCAN_eV": -0.04}], "in_r²SCAN": {"bader_charge_without_and_with_the_hole_e": [0.27, -0.16], "range_of_the_like_atoms'_initial-state_shifts_from_this_one_eV": [-0.02, 0.05], "correction_for_the_hole's_images_already_included_eV": 0.0}}, {"line": "Mo 3d5/2", "atom": "Mo6", "which_is": "surface Mo bonded to 10 Mo, and to S of the species", "atoms_like_it_with_itself": 1, "bond_lengths_ang": {"Mo": "2.56 to 3.29", "species S": [2.38]}, "height_over_the_clean_face's_outermost_heavy_atom_ang": 0.0, "binding_energy_eV": {"r²SCAN": 227.81, "RPBE": 227.78, "PBEsol": 227.77}, "shifts": [{"from": "the substrate's own line", "eV": {"r²SCAN": -0.09, "RPBE": -0.12, "PBEsol": -0.13}, "initial-state_part_in_r²SCAN_eV": -0.04, "final-state_part_in_r²SCAN_eV": -0.05}], "in_r²SCAN": {"bader_charge_without_and_with_the_hole_e": [0.24, -0.22], "correction_for_the_hole's_images_already_included_eV": 0.0}}], "agreement_of_the_functionals": {"shifts_whose_sign_they_agree_on": 2, "shifts_whose_sign_they_disagree_on": 0, "other_shifts_within_0.1_eV_of_zero_in_one_or_more": 4, "their_mean_span": "0.20 eV, or 6% of the shifts' mean size"}, "clean_face's_top_atoms'_binding_energies_in_r²SCAN_eV": ["Mo bonded to 10 Mo, 0.0 Å deep: 227.71", "Mo bonded to 14 Mo, 2.1 Å deep: 228.03"], "structure": {"about": "In Å, with z along the outward normal. The atoms with lines are numbered, and the rest of the species and the slab's nearest atoms follow.", "cell_ang": [[10.891, 0.0, 0.0], [-3.63, 10.268, 0.0], [0.0, 0.0, 19.0]], "atoms": ["S1 0.00 0.00 0.00", "F2 5.11 2.08 -0.28", "Mo3 10.86 3.80 -1.71", "Mo4 9.03 1.22 -1.72", "Mo5 -3.82 -1.24 -1.72", "Mo6 0.83 1.39 -1.75", "F 3.32 -0.40 -0.31", "F 9.66 4.67 -0.22", "F -2.63 -2.19 -0.26", "F 7.84 2.28 -0.26", "F 12.37 4.80 -0.28", "Mo 6.39 1.18 -1.68", "Mo 4.54 -1.36 -1.74", "Mo 13.55 3.83 -1.76", "Mo 8.05 3.95 -1.68", "Mo 12.54 6.48 -1.74", "Mo -2.73 -3.88 -1.75", "Mo 3.45 1.41 -1.69", "Mo 1.66 -1.33 -1.61", "Mo 9.76 6.47 -1.72", "Mo 5.26 3.95 -1.71", "Mo -0.98 -1.36 -1.74", "Mo 8.11 -0.03 -3.87", "Mo 9.89 2.55 -3.85", "Mo 1.75 2.59 -3.94", "Mo 11.71 5.13 -3.86", "Mo -4.61 -2.57 -3.89", "Mo -0.06 -0.02 -3.89", "Mo -5.54 0.00 -3.88", "Mo 2.63 0.00 -3.84", "Mo 7.18 2.54 -3.83", "Mo 8.99 5.13 -3.88", "Mo -1.91 -2.60 -3.92", "Mo 7.19 6.37 -1.77"]}, "run_times": ["the ground state of a slab in VASP, in PBEsol and then RPBE and then r²SCAN (71 atoms): 2,595 s on 16 vCPUs (AMD EPYC).", "a core hole of a slab in VASP, in PBEsol and then RPBE and then r²SCAN, 6 runs (71 atoms): 2,638 to 3,489 s each on 16 vCPUs (AMD EPYC, Intel Xeon)."]}